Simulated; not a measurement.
{"formula": "LiBeBO3", "space_group": "P-1", "property": "Seebeck coefficient against doping and temperature", "of": {"carriers": "holes"}, "method": {"name": "Boltzmann equation at a constant relaxation time, on HSE06's bands with spin–orbit coupling, as our own script fitted them to its levels and r²SCAN's", "program": "The DFT code and BoltzTraP2 26.3.1", "known_error": "In our only tests with gaps over 1 eV in r²SCAN, on three oxides and TiCoSb, whose gaps reach 2.2 eV, it fell short of all 14 measured coefficients, typically by a third."}, "notes": ["BoltzTraP2 interpolated the bands from 516 k-points that symmetry leaves distinct, and misses further points near the edges by about 1 meV.", "Each mass is that of one parabolic band with as many holes and the same conductivity or Seebeck coefficient.", "The values without an axis are for grains of all orientations side by side. In so low a symmetry the axes are the conductivity's principal ones, which are found anew at each doping and temperature.", "While one sign of carrier conducts, the coefficient depends on how the relaxation time changes with energy, and not on its length. The second set of values has scattering in proportion to the density of states, which in doped crystals missed measurements by more, nearly always falling short, and sometimes had the wrong sign.", "Doping only moves the Fermi level in the static crystal's bands, which is crude at 10²¹ per cm³. Phonon drag and polarons are left out, and whether the crystal can be so doped or so heated isn't calculated.", "The remaining notes are on the crystal's structure and ground state.", "The gap in r²SCAN is typically 20 to 30% too narrow, by our tests."], "caution": "Some of these results are doubtful; see the notes after them.", "structure": {"cell": {"a": 4.605, "b": 4.667, "c": 5.851, "alpha": 68.27, "beta": 72.17, "gamma": 61.12}, "sites": [["Li", "2i", 0.2441, 0.1299, 0.1617], ["Be", "2i", 0.142, 0.2733, 0.6568], ["B", "2i", 0.4293, 0.598, 0.7313], ["O", "2i", 0.1692, 0.9016, 0.7404], ["O", "2i", 0.2434, 0.4224, 0.3398], ["O", "2i", 0.3755, 0.3108, 0.7927]], "relaxed_in": "r²SCAN", "starting_structure": "a measured one from the Crystallography Open Database"}, "values": {"net_doping_per_cm3": [1e+18, 1e+19, 1e+20, 1e+21], "seebeck_coefficient_microvolt_per_K": {"300 K": [787, 588, 390, 197], "600 K": [845, 647, 449, 250], "900 K": [880, 682, 484, 285]}, "seebeck_coefficient_with_scattering_by_density_of_states_microvolt_per_K": {"300 K": [735, 537, 341, 160], "600 K": [815, 617, 419, 223], "900 K": [856, 658, 460, 263]}, "seebeck_coefficient_by_axis_microvolt_per_K": {"best conducting": {"300 K": [790, 591, 393, 199], "600 K": [844, 645, 447, 248], "900 K": [872, 674, 476, 277]}, "second": {"300 K": [783, 585, 387, 192], "600 K": [852, 653, 455, 258], "900 K": [898, 700, 502, 305]}, "third": {"300 K": [780, 582, 384, 192], "600 K": [844, 646, 448, 250], "900 K": [886, 688, 490, 292]}}, "conductivity_over_relaxation_time_1e18_per_ohm_m_s": {"300 K": [0.0054, 0.054, 0.54, 5.2], "600 K": [0.0041, 0.041, 0.41, 3.9], "900 K": [0.0032, 0.032, 0.32, 3.1]}, "conductivity_over_relaxation_time_by_axis_1e18_per_ohm_m_s": {"best conducting": {"300 K": [0.01, 0.1, 1.0, 9.8], "600 K": [0.0078, 0.078, 0.77, 7.5], "900 K": [0.006, 0.059, 0.59, 5.7]}, "second": {"300 K": [0.0032, 0.032, 0.32, 3.0], "600 K": [0.0024, 0.024, 0.24, 2.3], "900 K": [0.002, 0.02, 0.2, 2.0]}, "third": {"300 K": [0.0029, 0.029, 0.29, 2.7], "600 K": [0.0021, 0.021, 0.21, 2.0], "900 K": [0.0017, 0.017, 0.17, 1.6]}}, "fermi_level_below_the_valence_band_top_eV": {"300 K": [-0.17, -0.11, -0.05, 0.01], "600 K": [-0.4, -0.29, -0.17, -0.04], "900 K": [-0.65, -0.48, -0.3, -0.11]}, "conductivity_mass_in_electron_masses": {"300 K": [5.2, 5.2, 5.2, 5.5], "600 K": [6.9, 6.9, 6.9, 7.2], "900 K": [8.8, 8.8, 8.8, 9.1]}, "seebeck_mass_in_electron_masses": {"300 K": [9.7, 9.7, 9.7, 9.3], "600 K": [7.6, 7.6, 7.6, 7.3], "900 K": [6.7, 6.7, 6.6, 6.5]}, "highest_power_factor_over_relaxation_time_1e10_W_per_m_K2_s": {"300 K": 20, "600 K": 25, "900 K": 25}, "doping_at_that_power_factor_per_cm3": {"300 K": 1e+21, "600 K": 1e+21, "900 K": 1e+21}, "seebeck_coefficient_at_that_power_factor_microvolt_per_K": {"300 K": 197, "600 K": 250, "900 K": 285}, "gap_of_these_bands_eV": 8.15}, "ground_state": {"method": "r²SCAN", "program": "dft", "energy_above_hull_meV_per_atom": 10, "magnetic_order": "none"}, "notes_on_the_results": {"notes": ["The holes are so heavy that they may hop rather than move in bands, which the calculation assumes.", "The bands are r²SCAN's, corrected by a fit to HSE06's own levels at 74 k-points. Near the edges the fit misses a point that is left out of it by about 5 meV, on average.", "The bands have a gap of 8.15 eV, against a gap of 6.98 eV in r²SCAN with spin–orbit coupling.", "Within 0.3 eV of their top, the valence bands have maxima at a point near k = (−0.3, 0.23, 0.04) (2 valleys), at a point near k = (−0.32, 0.25, 0.31) (2 valleys, 0.19 eV lower), at a point near k = (0.21, 0.4, 0.65) (2 valleys, 0.23 eV lower), at the zone-boundary point k = (0.5, 0.5, 0) (one valley, 0.23 eV lower) and further off at other points. Here k is in the reciprocal axes of the conventional cell. Valleys with a barrier of under 15 meV between them count as one.", "The highest power factor is sought among the dopings of 10¹⁷ to 10²¹ per cm³ that give the coefficient the carriers' own sign, and leave the Fermi level within 0.5 eV of the gap. At 300, 600 and 900 K it is still rising at one of those limits."]}, "run_times": {"this_property": ["r²SCAN+SOC single point with band energies, 6 runs (12 atoms, 100 k-points): from 6 s (bands at 39 k-points) to 26 s (bands at 133 k-points) on 16 vCPUs, summing to 95 s.", "Gaussian-process model of a hybrid's correction to the bands, 3 runs: 3 s each on 4 vCPUs (AMD EPYC), summing to 9 s.", "HSE06+SOC single point with band energies, 2 runs (12 atoms, 48 k-points, light settings): 23 s (bands at 20 k-points) and 40 s (bands at 28 k-points) on 16 vCPUs (Intel Xeon).", "BoltzTraP2, band interpolation and Boltzmann transport (12 atoms, 9 bands, 516 irreducible k-points): 14 s on 4 vCPUs (AMD EPYC).", "BoltzTraP2, band interpolation and search for valleys (12 atoms, 9 bands, 516 irreducible k-points): 9 s on 4 vCPUs (AMD EPYC).", "Together these used 44 vCPU-minutes."]}}